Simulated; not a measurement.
{"formula": "BaLaCuCoO5", "space_group": "P4mm", "property": "refractive index and optical absorption", "method": {"name": "r²SCAN+U by independent particles, moved to HSE06's gap, without excitons, local fields, phonons or spin–orbit coupling", "program": "dft", "known_error": "We have no test on magnets, and in our tests on 54 other crystals with direct gaps over 1.2 eV, it missed the refractive index measured below the gap by 3% on average."}, "notes": ["HSE06 can hold up moments and open a false gap in a compound that is really a metal, as many with one d electron or a mixed valence are.", "The onsets share the error of HSE06's gap. In our tests on 44 magnetic insulators of 3d metals, HSE06 missed the measured gap, mostly an edge of absorption, by 0.7 eV on average, and was usually too wide.", "The remaining notes are on the crystal's structure and ground state.", "r²SCAN+U can choose the wrong magnetic order, or give one to a crystal that really has none."], "caution": "Some of these results are doubtful; see the notes after them.", "structure": {"cell": {"a": 3.944, "c": 7.744}, "sites": [["Ba", "1a", 0, 0, 0], ["La", "1a", 0, 0, 0.4837], ["Cu", "1b", 0.5, 0.5, 0.2546], ["Co", "1b", 0.5, 0.5, 0.741], ["O", "1b", 0.5, 0.5, 0.9701], ["O", "2c", 0.5, 0, 0.2761], ["O", "2c", 0.5, 0, 0.6791]], "relaxed_in": "r²SCAN+U (U = 2.3 eV on Co)", "starting_structure": "a calculated one from the Open Quantum Materials Database"}, "values": {"refractive_index_at_long_wavelengths": 2.36, "electronic_permittivity": 5.58, "refractive_index_at_589_nm": 2.61, "refractive_index_at_589_nm_by_polarisation": {"across c": 2.69, "along c": 2.42}, "birefringence_at_long_wavelengths": 0.125, "birefringence_at_589_nm": 0.271, "abbe_number": null, "onset_of_direct_absorption_at_1_per_μm_eV": 2.75, "onset_above_band_gap_eV": 0.33, "onset_of_direct_absorption_at_10_per_μm_eV": 2.88, "direct_absorption_at_589_nm_per_μm": 0, "efficiency_of_an_ideal_solar_cell_0.5_μm_thick_by_direct_absorption_percent": 6.8}, "ground_state": {"method": "r²SCAN+U", "program": "dft", "energy_above_hull_meV_per_atom": 0, "magnetic_order": "antiferromagnetic"}, "notes_on_the_results": {"notes": ["Every transition is moved up by 1.67 eV, which makes the least direct gap 2.74 eV, as in HSE06. The band gap in HSE06 is 2.43 eV, and without phonons nothing is absorbed between the two.", "The transition across r²SCAN+U's least direct gap is weak: its Kane energy 2|p|²/m is 0.05 eV, as a mean over polarisations (0.00 across c and 0.14 along c). That is summed over the 2 transitions within about 0.03 eV of the lowest. No transition at that point up to 3.0 eV higher has a mean Kane energy of 1 eV.", "The polarisations' onsets lie close together: their spread, from where one reaches 1 per μm to where all do, is 0.01 eV.", "Up to 10 eV, the mean ε₂, smoothed, has peaks of 8.8 at 3.0 eV, 6.9 at 4.1 eV and 2.7 at 6.1 eV.", "The mean index rises by 0.3515 from 656 to 486 nm, for an Abbe number of 4.6, which doesn't count, since the crystal absorbs at or near those wavelengths.", "Sunlight (AM1.5G) offers 7.1 mA/cm² above the band gap of 2.43 eV, of which a film 500 nm thick on a mirror, with no reflection at its front, absorbs 3.5 by direct transitions. With only the radiative loss of a perfect absorber with that gap, a film's efficiency would be 6.8%. With so indirect a gap a real film also absorbs with a phonon's help, as silicon does, and could be far more efficient. That is as uncertain as the absorption near the edge.", "The shift exceeds the gap that it corrects, so the strength of the absorption near the edge is uncertain. Where that absorption is strong, the index is uncertain too, even at long wavelengths. In a magnet one shift for all transitions is crude, and those within an ion's own shell, which colour many such crystals, are missing. r²SCAN+U misplaces the f levels of La, so the transitions from or to them are unreliable.", "The remaining notes are on the crystal's structure and ground state.", "The crystal has moments on Cu, which has no U, and in our tests on such compounds the gap in r²SCAN+U was typically a third of HSE06's."]}, "run_times": {"this_property": ["HSE06 single point with band energies (18 atoms, 32 k-points, bands at 4 k-points, spin-polarised): 80 s on 16 vCPUs (AMD EPYC).", "r²SCAN+U single point with independent-particle optics, 2 runs (18 atoms, 147 k-points, spin-polarised): 3.8 min (1 k-point for the optics, 68 empty bands) and 29 min (97 empty bands) on 4 vCPUs (AMD EPYC).", "Together these used 2.5 vCPU-hours."]}}